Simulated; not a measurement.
{"formula": "RbScPuCl6", "space_group": "P-31c", "property": "effective masses", "method": {"name": "r²SCAN+rVV10 without spin–orbit coupling or phonons, as the bare bands' conductivity masses, averaged over each edge's carriers at 300 K", "program": "The DFT code and BoltzTraP2 26.3.1"}, "notes": ["A carrier's mass is the harmonic mean over directions.", "The distance to the next band is the least at one k-point, among the states within 0.1 eV of the edge.", "A density-of-states mass is that of one band with both spins which would hold as many carriers.", "Spin–orbit coupling splits a degenerate valence top, and can make the holes' density-of-states mass lighter.", "The moments are held in their order, which a real crystal may have lost at 300 K. Another order, even of nearly the same energy, can halve or double a heavy mass.", "Values are capped at 50 mₑ. A heavier mass is only rough, and the interpolation's noise can make it far too light.", "In reality an actinide's 5f bands are much changed by spin–orbit coupling and by correlation, which are left out, so the figures for any edge that is made of them are only a rough guide.", "The remaining notes are on the crystal's structure and ground state.", "A partly filled 5f shell has several states in r²SCAN, and a calculation can end in one that is up to 0.1 eV per atom above the lowest, with another gap and another ranking of the magnetic orders.", "r²SCAN puts the filled 5f levels of plutonium too high and the empty ones too low, so the real gap may be much wider than r²SCAN's, as it was by 1.5 to 2 eV in our tests of three dioxides.", "The ground state's two gaps alone don't show whether spin–orbit coupling has inverted the bands.", "With spin–orbit coupling a gap in r²SCAN+rVV10 is usually too narrow, unless the bands are inverted, so it needn't be nearer the real one than the gap without.", "r²SCAN+rVV10 can choose the wrong magnetic order, or give one to a crystal that really has none."], "caution": "Some of these results are doubtful; see the notes after them.", "structure": {"cell": {"a": 6.993, "c": 13.551}, "sites": [["Rb", "2b", 0, 0, 0], ["Sc", "2c", "1/3", "2/3", 0.25], ["Pu", "2d", "2/3", "1/3", 0.25], ["Cl", "12i", 0.0311, 0.3849, 0.1412]], "relaxed_in": "r²SCAN+rVV10", "starting_structure": "a calculated one from the Alexandria database"}, "values": {"electron_mass_mₑ": 22, "electron_masses_by_direction_mₑ": {"in the ab plane": 17, "along c": "over 50"}, "electron_density_of_states_mass_mₑ": 8.5, "effective_density_of_conduction_states_at_300_K_per_cm3": 6.2e+20, "conduction_bottom_at": "Γ", "distance_to_the_next_conduction_band_of_its_spin_eV": 0.0, "distance_to_the_conduction_bottom_of_the_other_spin_eV": 0.28, "hole_mass_mₑ": 33, "hole_masses_by_direction_mₑ": {"in the ab plane": 22, "along c": "over 50"}, "hole_density_of_states_mass_mₑ": 18, "effective_density_of_valence_states_at_300_K_per_cm3": 1.9e+21, "valence_top_at": "Γ", "distance_to_the_next_valence_band_of_its_spin_eV": 0.0, "distance_to_the_valence_top_of_the_other_spin_eV": "over 3"}, "ground_state": {"method": "r²SCAN+rVV10", "program": "dft", "energy_above_hull_meV_per_atom": 57, "magnetic_order": "ferromagnetic", "kind_of_order_is_decided_in_this_method": false}, "notes_on_the_results": {"notes": ["Spin–orbit coupling, which is left out, takes much of r²SCAN+rVV10's gap, so the real masses may be far from these, and even several times lighter.", "Electrons, whose edge lies at Γ: 16.9 mₑ in the ab plane and 53 along c, with a harmonic mean of 21.8. Their density-of-states mass, that of one band with both spins which would hold as many carriers as all their valleys do, is 8.48 mₑ. At the edge's own wavevector, the next band of its spin lies 0.04 eV higher. Among the states within 0.1 eV of the edge, that vertical distance falls to zero. The other spin's edge lies about 0.28 eV higher.", "Holes, whose edge lies at Γ: 22.4 mₑ in the ab plane and 890 along c, with a harmonic mean of 33.3. Their density-of-states mass, that of one band with both spins which would hold as many carriers as all their valleys do, is 17.6 mₑ. Four bands of one spin meet at the edge, to within 5 meV. The other spin's edge lies about 4.70 eV lower.", "HSE06 puts the conduction bottom at M, so the electrons' masses may differ from these.", "The gap of these bands, 0.29 eV, is well under HSE06's, 1.07, so their edges may be other states than the real ones, or have other shapes.", "The remaining notes are on the crystal's structure and ground state.", "The ground state's moments on plutonium are the spins alone, without the orbital moments that spin–orbit coupling brings. The real moments on plutonium, and their order, may be quite different, or they may vanish.", "The magnetic order is undecided, since the lowest states are too close to rank with confidence."], "on_the_method": {"known_error": "We have no test on magnets or on bands as narrow as its electrons' and holes', whose masses depend strongly on the functional, and whose real carriers often hop as small polarons."}}, "run_times": {"this_property": ["r²SCAN+rVV10 single point with band energies, 4 runs (18 atoms, 75 k-points, spin-polarised): from 35 s (bands at 17 k-points) to 4.1 min (bands at 320 k-points) on 16 vCPUs (Intel Xeon), summing to 8.9 min.", "BoltzTraP2, band interpolation and Boltzmann transport (18 atoms, 20 bands, 67 irreducible k-points): 3 s on 4 vCPUs (AMD EPYC).", "Together these used 2.4 vCPU-hours."]}}